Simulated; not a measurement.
{"molecule": "SiH3(vinyl)", "what": "How vinylsilane ionises, takes up an electron and breaks into ions, in the gas", "formula": "C2H6Si", "ligands": {"vinyl": "vinyl"}, "about": "Each species is calculated as one molecule in vacuum, in its lowest form found. Molecules are chosen to fill series, and some have never been made.", "series": ["The ions of MH3(vinyl), in the gas", "The ions of Si(vinyl)X3, in the gas", "The ions of SiH3X, in the gas", "The ions of SiHₙ(vinyl), in the gas", "The ions of SiH₄₋ₙ(vinyl)ₙ, in the gas", "Ions by the loss of H from MH3(vinyl), in the gas", "Ions by the loss of X from Si(vinyl)X3, in the gas", "Ions by the loss of H from SiH3X, in the gas", "Ions by the loss of H from SiHₙ(vinyl), in the gas", "Ions by the loss of vinyl from MH3(vinyl), in the gas", "Ions by the loss of vinyl from Si(vinyl)X3, in the gas", "Ions by the loss of X from SiH3X, in the gas", "Ions by the loss of vinyl from SiHₙ(vinyl), in the gas"], "method": {"program": "PySCF 2.15.1, with density fitting. Our own code converges most of its orbitals, by direct minimisation, moves the atoms, and does some of its sums in a faster order.", "structures": "Relaxed in ωB97X-D3(BJ) and def2-TZVP (def2-SVP on C and H past 12 atoms), with core potentials beyond Kr, and with diffuse s and p functions for an anion. Differences of its forces gave the harmonic vibrations. Hirshfeld's charges and spins rest on spherical, spin-restricted Hartree–Fock atoms in their ground configurations, with fractional fillings.", "search": "A neutral's shapes, conformers and spins were searched with the learned potential OrbMol-v2, and then with DFT. Each ion was relaxed in its likely spins, first in def2-SVP, from the neutral's structure, from forms that the potential proposed and, with up to 8 atoms, from stretched and bent ones. It's the lowest form that any start reached, even if its bonds changed. Other isomers weren't searched for, and may lie lower.", "energies": "Differences of single points on those structures, with all electrons and scalar relativity (X2C), in x2c-TZVPPall with diffuse s, p and d functions (on H, x2c-TZVPall with a diffuse s). Each electronic state is the lowest found in ωB97X-D3(BJ), and the other methods start from it. Open shells are unrestricted, and so is a singlet where that was found to lower it. The main method is ωB97M-V, whose VV10 term is added after convergence, and B2GP-PLYP is a double hybrid. Each species has the spin that is lowest in ωB97M-V, unless all three other functionals put another lower. PBE0, and r²SCAN more so, tend to spread a hole or an extra electron too widely, which makes such ions too stable. An anion counts only if it holds its electron, in ωB97M-V and at its own structure, since the energy of one that doesn't depends on the basis.", "CCSD(T)": "On BHandHLYP's determinant of the same state, in x2c-QZVPPall with diffuse s to f functions (on H, x2c-TZVPPall with diffuse s and p). The empty orbitals are cut to the natural ones with fillings over about 10⁻⁴, and MP2 adds the rest. The valence is correlated, with the outer core of groups 1 to 12 and the filled d shell of groups 13 and 14. It isn't extrapolated to a complete basis.", "shared_terms": "Every method's value includes the same spin–orbit shift, from two-component X2C with Boettger's screening, in a split-valence basis, with 30% exact and 70% non-collinear Slater exchange, whose spin part is scaled where a transition metal's spin would otherwise change. In tests that scaling itself lowered a state by up to 0.14 eV (2% of an ionisation energy), and which states had it isn't recorded. The shift can also miss much of a degenerate level's lowering, which matters most in small radicals of heavy metals. Adiabatic values and thresholds are for 0 K, with the same unscaled zero-point energies. Vertical ones have none. An affinity is positive where the anion lies below the neutral.", "neutrals_whose_search_was_refined_in_PBE0-D3(BJ)_in_dft": ["SiH3(vinyl)", "SiH3", "C2H3"]}, "checks_against_measurements": ["On 58 measured vertical ionisation energies of main-group molecules (all closed-shell, and mostly halides, hydrides and organics), ωB97M-V is off by a mean of 0.14 eV (1.3%), which passes the limit of 3% that was set beforehand, as do its trends. It had no case like this one, so this counts as unchecked.", "On 34 measured adiabatic ionisation energies of main-group molecules (mostly small hydrides, halides and alkyls, and none of Ga, In, Sn or Zn), ωB97M-V is off by a mean of 0.16 eV (1.6%), which passes the limit of 3% that was set beforehand, as do its trends. It had no case like this one, so this counts as unchecked.", "On 16 measured thresholds of dissociative ionisation (of halomethanes, three hydrides and three carbonyls), ωB97M-V is off by a mean of 0.25 eV (2.1%), which passes the limit of 3% that was set beforehand, as do its trends. It had no case like this one, so this counts as unchecked.", "Vertical affinities and the other thresholds have no check of their own."], "check_of_the_search": "120 of these molecules, of up to 25 atoms, were drawn at random and calculated again from other starts, with twice the search. Of 63 main-group ones, 59 kept their ionisation energies and adiabatic affinity within 0.05 eV (about 0.5% of an ionisation energy), and in 1 a value changed by over 0.2 eV or only one search found the ion. Of 57 with a transition metal, 54 kept their ionisation energies and adiabatic affinity within 0.05 eV (about 0.5% of an ionisation energy), and in none a value changed by over 0.2 eV or only one search found the ion.", "check_in_a_second_code": "Psi4 1.11 repeated ωB97M-V's single points for 56 small molecules drawn at random, from its own first guess and with no search for the electronic state. Of 99 adiabatic ionisation energies and affinities, 88 agree within 0.02 eV (about 0.2% of an ionisation energy, or 1% of an affinity), and 9 differ by over 0.1 eV. In 8 of those Psi4's total energies are the higher, as they would be if it stopped in a higher state. The median difference is 0.3 meV. ", "ionisation": {"vertical_ionisation_energy": {"eV": {"ωB97M-V": 10.28, "PBE0-D3(BJ)": 10.15, "r²SCAN-D4": 10.06, "B2GP-PLYP-D3(BJ)": 10.34, "CCSD(T)": 10.52}, "agreement": "They agree on its sign, and span 0.46 eV (4% of ωB97M-V's).", "of_which_eV": {"spin–orbit": 0.0}}, "adiabatic_ionisation_energy": {"eV": {"ωB97M-V": 9.71, "PBE0-D3(BJ)": 9.63, "r²SCAN-D4": 9.54, "B2GP-PLYP-D3(BJ)": 9.77, "CCSD(T)": 9.93}, "agreement": "They agree on its sign, and span 0.39 eV (4% of ωB97M-V's).", "of_which_eV": {"zero-point": -0.08, "spin–orbit": 0.0}}, "the_ion's_relaxation_from_the_neutral's_structure_in_ωB97M-V_eV": -0.49, "the_orbital_that_is_emptied_in_ωB97M-V": {"percent_on": {"C 2p": 85, "H 1s": 11}, "rms_radius_Å": 1.6, "without_that_electron_it_is_a": "doublet"}}, "attachment": {"notes": ["At the neutral's structure, SiH3(vinyl)⁻ isn't bound in these calculations, so no vertical affinity is given.", "No form of SiH3(vinyl)⁻ was found that holds its electron and lies less than 1 eV above SiH3(vinyl), in ωB97X-D3(BJ) and without zero-point energy."]}, "breaking": {"a_threshold_is": "The least energy that an electron has to bring, for two parts at rest in their lowest forms. An ion can appear later than that, since no barrier or rate of breaking is calculated, and attachment happens only at the molecule's resonances, which aren't calculated either. A negative threshold means that the step gives out energy. To break a bond into neutrals or an ion pair, an electron usually has to excite the molecule first, which can take several eV more than the energy given. Only the breaks that are listed were calculated, and another, such as one within a ligand or the loss of H2 or HX, may need less.", "breaks": [{"parts": [{"species": "SiH2(vinyl)", "name": "dihydrido(vinyl)silicon", "spins": {"SiH2(vinyl)": "doublet", "SiH2(vinyl)⁺": "singlet", "SiH2(vinyl)⁻": "singlet"}, "in_ωB97M-V_eV": {"adiabatic ionisation energy": 7.03, "adiabatic electron affinity": 1.37}}, {"species": "H", "name": "hydrogen atom", "spins": {"H": "doublet", "H⁺": "singlet", "H⁻": "singlet"}, "in_ωB97M-V_eV": {"adiabatic ionisation energy": 13.45, "adiabatic electron affinity": 0.76}}], "thresholds": [{"bond dissociation energy at 0 K": "SiH3(vinyl) → SiH2(vinyl) + H", "eV": {"ωB97M-V": 3.86, "PBE0-D3(BJ)": 3.61, "r²SCAN-D4": 3.6, "B2GP-PLYP-D3(BJ)": 3.76, "CCSD(T)": 3.84}, "agreement": "They agree on its sign, and span 0.26 eV (7% of ωB97M-V's).", "of_which_eV": {"zero-point": -0.27, "spin–orbit": 0.0}}, {"dissociative ionisation": "e⁻ + SiH3(vinyl) → SiH2(vinyl)⁺ + H + 2 e⁻", "eV": {"ωB97M-V": 10.88, "PBE0-D3(BJ)": 10.85, "r²SCAN-D4": 10.94, "B2GP-PLYP-D3(BJ)": 10.81, "CCSD(T)": 11.01}, "agreement": "They agree on its sign, and span 0.20 eV (2% of ωB97M-V's).", "of_which_eV": {"zero-point": -0.23, "spin–orbit": 0.0}, "dissociation_energy_of_SiH3(vinyl)⁺_into_these_in_ωB97M-V_eV": 1.17}, {"dissociative ionisation": "e⁻ + SiH3(vinyl) → SiH2(vinyl) + H⁺ + 2 e⁻", "eV": {"ωB97M-V": 17.31, "PBE0-D3(BJ)": 17.25, "r²SCAN-D4": 17.2, "B2GP-PLYP-D3(BJ)": 17.34, "CCSD(T)": 17.44}, "agreement": "They agree on its sign, and span 0.24 eV (1% of ωB97M-V's).", "of_which_eV": {"zero-point": -0.27, "spin–orbit": 0.0}, "dissociation_energy_of_SiH3(vinyl)⁺_into_these_in_ωB97M-V_eV": 7.6}, {"dissociative attachment": "e⁻ + SiH3(vinyl) → SiH2(vinyl)⁻ + H", "eV": {"ωB97M-V": 2.49, "PBE0-D3(BJ)": 2.38, "r²SCAN-D4": 2.4, "B2GP-PLYP-D3(BJ)": 2.54, "CCSD(T)": 2.52}, "agreement": "They agree on its sign, and span 0.16 eV (6% of ωB97M-V's).", "of_which_eV": {"zero-point": -0.32, "spin–orbit": 0.0}}, {"dissociative attachment": "e⁻ + SiH3(vinyl) → SiH2(vinyl) + H⁻", "eV": {"ωB97M-V": 3.09, "PBE0-D3(BJ)": 3.03, "r²SCAN-D4": 2.92, "B2GP-PLYP-D3(BJ)": 3.25, "CCSD(T)": 3.12}, "agreement": "They agree on its sign, and span 0.33 eV (11% of ωB97M-V's).", "of_which_eV": {"zero-point": -0.27, "spin–orbit": 0.0}}, {"ion pair": "e⁻ + SiH3(vinyl) → SiH2(vinyl)⁺ + H⁻ + e⁻", "eV": {"ωB97M-V": 10.12, "PBE0-D3(BJ)": 10.27, "r²SCAN-D4": 10.26, "B2GP-PLYP-D3(BJ)": 10.3, "CCSD(T)": 10.29}, "agreement": "They agree on its sign, and span 0.18 eV (2% of ωB97M-V's).", "of_which_eV": {"zero-point": -0.23, "spin–orbit": 0.0}}]}, {"parts": [{"species": "SiH3", "name": "silyl radical", "spins": {"SiH3": "doublet", "SiH3⁺": "singlet", "SiH3⁻": "singlet"}, "in_ωB97M-V_eV": {"adiabatic ionisation energy": 7.97, "adiabatic electron affinity": 1.45}}, {"species": "C2H3", "name": "vinyl radical", "spins": {"C2H3": "doublet", "C2H3⁺": "singlet", "C2H3⁻": "singlet"}, "in_ωB97M-V_eV": {"adiabatic ionisation energy": 8.45, "adiabatic electron affinity": 0.7}}], "thresholds": [{"bond dissociation energy at 0 K": "SiH3(vinyl) → SiH3 + C2H3", "eV": {"ωB97M-V": 4.13, "PBE0-D3(BJ)": 3.94, "r²SCAN-D4": 3.75, "B2GP-PLYP-D3(BJ)": 4.06, "CCSD(T)": 4.07}, "agreement": "They agree on its sign, and span 0.38 eV (9% of ωB97M-V's).", "of_which_eV": {"zero-point": -0.25, "spin–orbit": 0.0}}, {"dissociative ionisation": "e⁻ + SiH3(vinyl) → SiH3⁺ + C2H3 + 2 e⁻", "eV": {"ωB97M-V": 12.1, "PBE0-D3(BJ)": 12.16, "r²SCAN-D4": 12.09, "B2GP-PLYP-D3(BJ)": 12.08, "CCSD(T)": 12.17}, "agreement": "They agree on its sign, and span 0.09 eV (1% of ωB97M-V's).", "of_which_eV": {"zero-point": -0.23, "spin–orbit": 0.0}, "dissociation_energy_of_SiH3(vinyl)⁺_into_these_in_ωB97M-V_eV": 2.39}, {"dissociative ionisation": "e⁻ + SiH3(vinyl) → SiH3 + C2H3⁺ + 2 e⁻", "eV": {"ωB97M-V": 12.58, "PBE0-D3(BJ)": 12.64, "r²SCAN-D4": 12.51, "B2GP-PLYP-D3(BJ)": 12.63, "CCSD(T)": 12.69}, "agreement": "They agree on its sign, and span 0.18 eV (1% of ωB97M-V's).", "of_which_eV": {"zero-point": -0.3, "spin–orbit": 0.0}, "dissociation_energy_of_SiH3(vinyl)⁺_into_these_in_ωB97M-V_eV": 2.87}, {"dissociative attachment": "e⁻ + SiH3(vinyl) → SiH3⁻ + C2H3", "eV": {"ωB97M-V": 2.68, "PBE0-D3(BJ)": 2.62, "r²SCAN-D4": 2.48, "B2GP-PLYP-D3(BJ)": 2.82, "CCSD(T)": 2.7}, "agreement": "They agree on its sign, and span 0.34 eV (13% of ωB97M-V's).", "of_which_eV": {"zero-point": -0.3, "spin–orbit": 0.0}}, {"dissociative attachment": "e⁻ + SiH3(vinyl) → SiH3 + C2H3⁻", "eV": {"ωB97M-V": 3.43, "PBE0-D3(BJ)": 3.41, "r²SCAN-D4": 3.29, "B2GP-PLYP-D3(BJ)": 3.46, "CCSD(T)": 3.4}, "agreement": "They agree on its sign, and span 0.17 eV (5% of ωB97M-V's).", "of_which_eV": {"zero-point": -0.27, "spin–orbit": 0.0}}, {"ion pair": "e⁻ + SiH3(vinyl) → SiH3⁻ + C2H3⁺ + e⁻", "eV": {"ωB97M-V": 11.14, "PBE0-D3(BJ)": 11.32, "r²SCAN-D4": 11.24, "B2GP-PLYP-D3(BJ)": 11.39, "CCSD(T)": 11.32}, "agreement": "They agree on its sign, and span 0.25 eV (2% of ωB97M-V's).", "of_which_eV": {"zero-point": -0.35, "spin–orbit": 0.0}}]}], "notes": ["In ωB97M-V the lowest dissociative ionisation here is e⁻ + SiH3(vinyl) → SiH2(vinyl)⁺ + H + 2 e⁻, at 10.88 eV. It's the lowest in the other methods too.", "In ωB97M-V the lowest dissociative attachment here is e⁻ + SiH3(vinyl) → SiH2(vinyl)⁻ + H, at 2.49 eV. It's the lowest in the other methods too."]}, "structures": [{"species": "SiH3(vinyl)", "spin": "singlet", "in_ωB97X-D3(BJ)": {"parts": [{"part": "Si", "count": 1, "Hirshfeld_charge_e": 0.31}, {"part": "H", "count": 3, "distances_Å": {"Si–H": 1.485}, "Hirshfeld_charge_e": -0.07}, {"part": "vinyl", "count": 1, "distances_Å": {"Si–C": 1.862}, "Hirshfeld_charge_e": -0.1}], "angles_degrees": {"C–Si–H": [109, 111], "H–Si–H": [108, 109]}, "zero_point_energy_eV": 1.839, "atoms_Å": "Si 0.000 0.000 0.000; H -0.181 1.124 -0.954; H -0.336 0.460 1.371; H 1.428 -0.407 -0.046; C -2.031 -1.901 0.398; C -1.111 -1.428 -0.439; H -2.178 -1.471 1.385; H -2.678 -2.735 0.137; H -1.013 -1.902 -1.415"}}, {"species": "SiH3(vinyl)⁺", "spin": "doublet", "⟨S²⟩_in_ωB97M-V": 0.76, "starts_relaxed": {"by the learned potential": 24, "by DFT": 2}, "in_ωB97X-D3(BJ)": {"parts": [{"part": "Si", "count": 1, "Hirshfeld_charge_e": 0.46, "Hirshfeld_spin": 0.07}, {"part": "H", "count": 2, "distances_Å": {"Si–H": 1.471}, "Hirshfeld_charge_e": -0.01, "Hirshfeld_spin": 0.0}, {"part": "H", "count": 1, "distances_Å": {"Si–H": 1.482}, "Hirshfeld_charge_e": -0.01, "Hirshfeld_spin": 0.05}, {"part": "vinyl", "count": 1, "distances_Å": {"Si–C": 1.943}, "Hirshfeld_charge_e": 0.58, "Hirshfeld_spin": 0.88}], "angles_degrees": {"C–Si–H": [98, 105, 107], "H–Si–H": [114, 116]}, "zero_point_energy_eV": 1.759, "atoms_Å": "Si 0.000 0.000 0.000; H -0.917 0.844 -0.781; H 1.434 0.228 -0.236; H -0.391 -1.428 0.069; C 0.631 0.835 2.723; C -0.350 0.477 1.851; H 1.622 0.379 2.705; H 0.471 1.641 3.444; H -1.402 0.510 2.151"}}], "run_times": ["ωB97X-D3(BJ) relaxations of a neutral species, with its vibrations, and its single points in four functionals and with spin–orbit coupling, and its ions at that structure, its Hartree–Fock orbitals and its dipole in small fields, in PySCF, 5 runs (1 to 9 atoms): 6 to 253 s each on 4 vCPUs (AMD EPYC, Intel Xeon).", "CCSD(T) in a quadruple-zeta basis, in PySCF, 14 runs (1 to 9 atoms): 4 to 122 s each on 4 vCPUs (AMD EPYC).", "search over the ions' shapes, conformers and spins, with the learned potential OrbMol-v2, 4 runs (4 to 9 atoms): 14 to 47 s each on 4 vCPUs (AMD EPYC).", "ωB97X-D3(BJ) relaxations of a cation, with its vibrations, and its single points in four functionals and with spin–orbit coupling, in PySCF, 5 runs (1 to 9 atoms): 4 to 263 s each on 4 vCPUs (AMD EPYC).", "ωB97X-D3(BJ) relaxations of an anion, in PySCF (9 atoms): 82 s on 4 vCPUs (AMD EPYC).", "search over shapes, conformers and spins, with the learned potential OrbMol-v2 (8 atoms): 25 s on 4 vCPUs (AMD EPYC).", "ωB97X-D3(BJ) relaxations of an anion, with its vibrations, and its single points in four functionals and with spin–orbit coupling, in PySCF, 4 runs (1 to 8 atoms): 4 to 272 s each on 4 vCPUs (AMD EPYC)."]}